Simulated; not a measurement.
{"step": "O3* → O2* + O*", "covered_by": "(MeCp)*, 3 in the cell, or 1.9 a nm²", "abbreviations": {"MeCp": "methylcyclopentadienyl, C6H7"}, "face": "Rh(111)", "about": "Part of a network of reactions for the thermal atomic layer deposition of Rh on itself. The slab was cut from the crystal at rev-vdW-DF2's lattice (a = 3.811 Å), and is 6.6 Å thick, with its lowest 50% of atoms held. In rev-vdW-DF2's tests of this slab with Cl, CO and an adatom, a finer k-mesh than the energies' moved an energy of adsorption by up to 0.01 eV (0.6%), a wider cell (where the site was the same) by 0.04 eV (2.1%), and more held layers by 0.06 eV (3.0%), where the percentages are of those energies' mean size. The clean slab has no moment in rev-vdW-DF2, but r²SCAN+rVV10 has a magnetic state that is 3 meV an atom lower, which isn't used.", "method": "Plane-wave PAW DFT in our DFT code. rev-vdW-DF2 made the structures and vibrations, from starts that learned potentials proposed, and r²SCAN+rVV10, optB88-vdW and RPBE are single points on those structures. optB88-vdW is close kin to rev-vdW-DF2, so their agreement shows little. RPBE has no dispersion, so it binds large fragments too weakly, to the slab and to each other. A star marks what is adsorbed. Energies are electronic, with no zero-point energy unless they say so. PET-MAD ran with D3 dispersion. The slab is Rh100, with its lowest 50 atoms held, in a cell of 1.57 nm² by 25 Å, with a dipole correction. Its k-mesh is 2×2 shifted for structures and 3×3 for energies, which are extrapolated from a Gaussian smearing of 0.2 eV. Each energy had a search for lower electronic states. rev-vdW-DF2's also tested for a magnet, and the other methods have spin only where it found one. In a bond or a structure the slab's atoms are marked (s) and the layer's (l), and z is from the slab's highest atom under the layer alone. Atoms count as bonded within 1.22 times the sum of their covalent radii plus 0.1 Å, and hollows of different stacking aren't told apart. Wavenumbers are with the slab held still, so by the reduced mass the stretch of a bond to one of its atoms is too low, by up to about half where that atom is much the lighter. The layer is held still too, so the stretch of a heavy atom's bond to one of its light atoms can be several times too low. The layer's copies are spectators, and whatever the equation names is added to them. Every structure has that same count, which stay whole on the slab but are arranged anew, and its energy is taken against the layer alone, as its own search arranged it, which needn't be the lowest way. What is added can squeeze the spectators into the rest of a small cell, which can cost more than on a wide face at this coverage. Only a metal atom that is added, bare or in a complex, may bond to spectators, and not if one of its ligands is their like. Any other bond to one counts as another species, and so as another step. Whether such a layer would form, or last at a process's temperature, isn't tested here. Each reactant and product is at its lowest found, in a cell of its own with the whole layer. But O3* was sought by landing the free molecule, so a lower form may lie behind a barrier. A path may pass through such a form, and the values still count from the given one.", "the_layer_alone_in_rev-vdW-DF2": {"copies_by_their_bonds": {"C to 1 Rh (×5)": 3}}, "search": "The learned potential PET-MAD began 18 scans and 40 guesses with the bonds half made, tried tops in 80 further arrangements of the spectators, and refined the lowest. DFT tried 3 of its lowest paths, and a lower one may exist. Moves between sites, of the spectators too, are taken to be faster than the step.", "known_errors": ["Against 15 barriers of small molecules on Ru, Rh, Ir and NiAl, derived from measurements (three are those of functionals that match molecular beams, one of them RPBE), the mean absolute error was 0.41 eV (46% of the mean size) in rev-vdW-DF2, 0.50 (55%) in r²SCAN+rVV10, 0.35 (39%) in optB88-vdW and 0.16 (18%) in RPBE. On average rev-vdW-DF2 put the 7 from the gas 0.56 eV (77%) too low, the 5 splittings on the surface 0.29 eV (31%) too low and the 3 recombinations 0.28 eV (22%) too high. In rev-vdW-DF2, 29 differences between them of over 0.2 eV (0.87 on average) were 58% off, and 86% had the right sign. So rev-vdW-DF2 missed our pass mark (0.2 eV and 25%, with differences under 50% off and 85% right in sign). RPBE met it. Trends between faces are barely tested. No measured case had a halogen, a precursor or a large ligand, or was on Mo or a silicide.", "That check is of clean faces. Among spectators only two values were checked, water's binding among O on Ru and CO's barrier to burning among O on Rh (with 0.44 of a layer, against the measured 0.5), and the mean absolute error was 0.18 eV (20% of the mean size) in rev-vdW-DF2, 0.33 (37%) in r²SCAN+rVV10, 0.18 (21%) in optB88-vdW and 0.27 (30%) in RPBE. These are too few for a pass.", "A lower arrangement may exist. A fragment that is no step's reactant has seldom had such a start.", "Of 161 random states and tops on covered faces, a search twice as long from another seed found one lower by over 0.1 eV for 29 (18%), by 1.12 eV at most, and only a higher one for 25. It found one for 1 of the 2 that had none.", "In 14 random cases with no spin in the narrower cells, VASP's r²SCAN+rVV10 gave the saddles' heights over their two ends within 0.008 eV of this program's on average (1.0% of their mean size), and 0.04 eV at worst."], "outcome": "On the lowest proposed path DFT found no saddle, and its start relaxed straight to the products. The top is no stationary point: DFT relaxed it with its reacting coordinates held where PET-MAD's path was highest, and with springs on any other bond within the adsorbate that was about to part.", "reaction_energy_eV": {"covered": {"rev-vdW-DF2": -2.47, "r²SCAN+rVV10": -2.6, "optB88-vdW": -2.45, "RPBE": -2.42, "range": "0.18 eV, 7% of their mean size (0.15 eV without RPBE)", "signs": "agree"}}, "entrance": "PET-MAD pressed the molecule through the layer onto the slab and lifted it off in several ways, and DFT relaxed only the highest point of the lowest one or two, with the height of its centre held and springs that keep its bonds from stretching far, which can raise it. A point whose layer then moved by over 0.8 Å is passed over, so the easiest way in may be lower. It lay 5.4 Å from the slab, and at -0.69 eV against the free molecule in rev-vdW-DF2. So no clear barrier over the gas was seen, but the potential may hide one further in.", "in_rev-vdW-DF2": {"apart": {"O3*": "O to 1 Rh (×2)", "O*": "O to 3 Rh", "O2*": "O to 1 Rh; O to 2 Rh"}, "along_the_path": {"top": {"eV_against_the_top_on_the_structures_mesh": 0.0, "parting_O2–O3_Å": 1.6, "bonded": "O to 1 Rh (×2); O to 2 Rh"}, "after": {"eV_against_the_top_on_the_structures_mesh": -2.08, "parting_O2–O3_Å": 3.4, "bonded": "O to 1 Rh (×2); O to 3 Rh"}}, "at_the_top": {"bonds_to_the_slab_Å": {"O1–Rh(s)": [2.07], "O2–Rh(s)": [2.21], "O3–Rh(s)": [2.02, 2.22]}, "own_bonds_Å": {"O1–O2": 1.38, "O2–O3": 1.6}, "bader_charge_e": -1.02, "bader_charges_e": {"O1": -0.37, "O2": -0.12, "O3": -0.53}, "work_function_eV": {"the_layer_alone": 3.85, "with_it": 4.04}, "wavenumbers_cm-1": "329i 112 146 218 264 405 437 495 782", "to_the_nearest_spectators_Å": ["O2–H(l) 3.01", "O1–H(l) 3.01", "O3–H(l) 3.24"], "structure_Å": "O1 0.00 0.00 1.81; O2 -1.37 0.15 1.83; O3 -1.75 1.66 1.44; Rh(s) 0.68 -0.37 -0.11; Rh(s) -1.97 -0.45 -0.22; Rh(s) -3.27 1.96 -0.14; Rh(s) -0.64 2.02 -0.21; H(l) -4.24 -0.54 2.42; H(l) 1.94 -2.23 2.41; H(l) 0.33 3.96 2.40"}}, "notes": ["On the clean face's lowest proposed path DFT found no saddle, as it only falls towards the products, so there is no top to compare.", "Some of the clean face's values are from a cell of another width.", "Where a top lies below the reactants or the products, the barrier is only the rise to the higher of those."], "doubts": ["Some of these results are doubtful; see the notes after them."], "notes_on_the_results": {"doubts": ["In rev-vdW-DF2 3 of 4 starts of O3* didn't stay as they were. The lowest of those became O2* + O*, 2.35 eV below the given state, which may be short-lived.", "On PET-MAD 31 of 56 starts of O3* broke up, so it may split where it reaches the slab, as most of those starts put it in a ready hole in the layer. Its state is only the lowest that stayed whole."]}, "run_times": ["a search for a fragment's layers with the learned potential PET-MAD (191 atoms): 3,828 s on 16 vCPUs (AMD EPYC).", "anneals by molecular dynamics, and relaxations with a learned potential, and not DFT (139 atoms): 109 s on one shared H100.", "relaxations with a learned potential, and not DFT (139 atoms): 2 s on one shared H100.", "rev-vdW-DF2 relaxation of a slab in our DFT code, 5 runs (139 atoms): 261 to 433 s each on 16 vCPUs (AMD EPYC, Intel Xeon).", "a run of our DFT code that needed more memory (139 atoms): 1,418 s on 16 vCPUs (AMD EPYC).", "rev-vdW-DF2 single point on a slab in our DFT code, with a search for lower electronic states (139 atoms): 635 s on 32 vCPUs (AMD EPYC).", "a search for a fragment's poses with the learned potential PET-MAD (103 atoms): 1,157 s on 16 vCPUs (AMD EPYC).", "a search for a step's saddles with the learned potential PET-MAD, 2 runs (103 to 142 atoms): 1,159 to 2,304 s each on 16 vCPUs (AMD EPYC, Intel Xeon).", "a search for a fragment's poses among spectators with the learned potential PET-MAD (142 atoms): 1,095 s on 16 vCPUs (AMD EPYC).", "rev-vdW-DF2 search for a saddle and its ends in our DFT code, with the learned potential PET-MAD choosing the steps (142 atoms): 9,929 s on 16 vCPUs (Intel Xeon).", "rev-vdW-DF2 single point on a slab in our DFT code, with a search for lower electronic states, 3 runs (139 to 142 atoms): 92 to 1,276 s each on 16 vCPUs (AMD EPYC, Intel Xeon).", "r²SCAN+rVV10 single point on a slab in our DFT code, with a search for lower electronic states, 2 runs (139 to 142 atoms): 1,041 to 1,540 s each on 16 vCPUs (Intel Xeon).", "optB88-vdW single point on a slab in our DFT code, with a search for lower electronic states, 2 runs (139 to 142 atoms): 137 to 456 s each on 16 vCPUs (AMD EPYC, Intel Xeon).", "RPBE single point on a slab in our DFT code, with a search for lower electronic states, 2 runs (139 to 142 atoms): 117 to 314 s each on 16 vCPUs (AMD EPYC, Intel Xeon).", "rev-vdW-DF2 force constants of an adsorbate by finite differences in our DFT code (142 atoms): 1,368 s on 16 vCPUs (Intel Xeon)."]}